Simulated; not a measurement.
{"formula": "Mg8Au2Ga", "space_group": "Immm", "property": "Mössbauer parameters", "of": {"nucleus": "197Au"}, "method": {"name": "r²SCAN", "program": "dft", "known_error": "Those of linear gold(I) were 11 to 38% too small, and those of square-planar gold(III) up to 1.9 mm/s off, most of all where the measured one is near zero."}, "notes": ["Spin–orbit coupling is left out, which can move the gradients at and beside Au. In our tests it moved some heavy elements' by next to nothing, and Bi's in Bi₂Se₃ by over half.", "The line was fitted to shifts from −1.47 to +2.45 mm/s, so one outside that range may be further off."], "structure": {"cell": {"a": 4.549, "b": 6.93, "c": 13.675}, "sites": [["Mg", "4g", 0, 0.2897, 0], ["Mg", "4i", 0, 0, 0.1622], ["Mg", "8l", 0, 0.2271, 0.3417], ["Au", "4j", 0.5, 0, 0.3193], ["Ga", "2b", 0, 0.5, 0.5]], "relaxed_in": "r²SCAN", "starting_structure": "a calculated one from the Alexandria database"}, "values": {"sites": {"Au": {"isomer_shift_mm_per_s": null, "quadrupole_splitting_mm_per_s": 0.58, "Vzz_1e21_V_per_m2": 5.12, "asymmetry": 0.64, "Vzz_axis": "along b"}}}, "ground_state": {"method": "r²SCAN", "program": "dft", "energy_above_hull_meV_per_atom": 32, "magnetic_order": "none"}, "notes_on_the_results": {"notes": ["The parameters are for atoms at rest. Velocities are for the γ ray of 77.3 keV. The splitting has the sign of eQVzz, for the ground level's tabulated quadrupole moment Q of +547 mb (Stone, IAEA, INDC(NDS)-0833, 2021).", "At Au the isomer shift comes out as +4.81 mm/s.", "At Au, a coarser mesh of k-points changes the quadrupole splitting by 0.07 mm/s.", "By Löwdin's projections in the DFT code, Au's d orbitals hold 9.81 electrons, and dxy + dx²−y² − (dxz + dyz)/2 − dz² is 0.00, with z along the axis of Vzz. These counts move charge from anions to cations, so they compare only between sites with like neighbours, and to about 0.03 electron. A positive imbalance makes Vzz more positive, but uneven p orbitals, which aren't counted, often outweigh it.", "The isomer shift is against a source in Pt, from the density at the nucleus by a straight line that is fitted to the measured shifts of 12 sites. It misses those by nearly a fifth of their range, so the shift isn't given as a value."]}, "run_times": {"this_property": ["r²SCAN single point with electric field gradients (11 atoms, 960 k-points): 57 s on 4 vCPUs (Intel Xeon).", "r²SCAN single point with electric field gradients on a coarser k-mesh as a check (11 atoms, 432 k-points): 38 s on 4 vCPUs (Intel Xeon).", "r²SCAN single point (11 atoms, 432 k-points): 20 s on 4 vCPUs (AMD EPYC).", "Together these used 7.7 vCPU-minutes."]}}